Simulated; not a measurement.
{"material": "amorphous Sn₀.₇La₀.₃O₁.₈₅ on 4H-SiC", "family": "amorphous insulators on GaN and silicon carbide", "design": {"channel": "4H-SiC", "host": "Sn", "guest": "La", "share": 0.3, "nitrogen": 0}, "what": "one periodic stack of amorphous Sn₀.₇La₀.₃O₁.₈₅ and 4H-SiC(0001), with two interfaces", "formula": "La10Sn24C120H24O75Si120", "method": "Quenched from the melt with the learned potential PET-MAD, and partly relaxed in r²SCAN with the channel's inner planes held. The barriers use this stack's line-up, HSE06 edges for the channel, and dielectric-dependent PBE0 edges for the vibrating glass. The channel is two mirrored halves, whose backs are capped with hydrogen and face each other across a gap.", "check_against_measurements": {"summary": "Barriers for holes were compared with 18 photoemission values from three groups, mostly of simple oxides on GaN. A change of insulator within one group's values was 0.63 eV off, against 1.03 eV for predicting no change, but among the metal oxides alone it was hardly better than predicting no change. Barriers for electrons failed the same check (1.6 eV off, no better than no change), and oxynitrides, the interface's own dipole and the other properties are unchecked.", "properties": {"barrier for holes": {"bar": "missed, with an error in a change of 0.63 eV, where 0.5 was allowed and predicting no change gives 1.03", "least_change_taken_as_resolved": "0.65 eV"}}, "failed": {"barrier for electrons": "an error in a change of 1.63 eV, against a bar of 0.50 and 1.60 for predicting no change"}}, "known_limit": "Against 12 measured cases on GaN and SiC, ten of this method's conduction edges were within about 0.8 eV, as often high as low. MgO's was about 3 eV too low, and that of an oxide of Al and Ti 1.5 eV too high. So a change in the barrier for electrons between insulators was no better than predicting none.", "caveats": ["By our own rule, a cell is partly crystallised if its cations' strongest Bragg peak is over half a perfect crystal's. Glassy ones have 0.15 to 0.4 of it, and some lie between.", "The hybrid's gaps of these glasses can miss those of real films by about 2 eV either way. Silica's is 9.9 eV against a measured 8.9 (Afanas'ev and Stesmans, 2000), and MgO's barriers on GaN are 2.3 eV for holes and 0.1 for electrons, against a measured 1.2 and 2.8 (Supardan and colleagues, 2019)."], "quench_ps": 13.8, "partly_crystallised": false, "strongest_bragg_peak_of_the_cations": 0.307, "barriers_ev": {"electrons": -1.98, "holes": 2.691}, "r2scan_gap_at_one_k_point_ev": 0.863, "largest_force_left_ev_angstrom": 0.05, "structure_from_learned_potential": {"lattice_angstrom": [[9.228, 5.328, 0.0], [-9.228, 5.328, 0.0], [0.0, 0.0, 45.278]], "sites_fractional": [["Si", 0.9989, 0.502, 0.606], ["Si", 0.1678, 0.8354, 0.6069], ["Si", 0.0043, 0.006, 0.6049], ["Si", 0.1712, 0.3393, 0.6063], ["Si", 0.3332, 0.6665, 0.6065], ["Si", 0.336, 0.1692, 0.6058], ["Si", 0.5049, 0.5002, 0.6063], ["Si", 0.6704, 0.8402, 0.6055], ["Si", 0.4957, 0.9976, 0.6046], ["Si", 0.6696, 0.3256, 0.605], ["Si", 0.8313, 0.6654, 0.6068], ["Si", 0.8441, 0.1702, 0.6039], ["C", 0.1677, 0.6693, 0.5923], ["C", 0.3315, 0.0006, 0.5914], ["C", 0.1707, 0.1718, 0.5916], ["C", 0.3377, 0.5024, 0.5922], ["C", 0.4992, 0.8329, 0.5917], ["C", 0.5038, 0.333, 0.5918], ["C", 0.6683, 0.67, 0.592], ["C", 0.8377, 0.0017, 0.5904], ["C", 0.6691, 0.1605, 0.591], ["C", 0.832, 0.4995, 0.5917], ["C", 0.0006, 0.8341, 0.5929], ["C", 0.0054, 0.3392, 0.5909], ["Si", 0.1669, 0.6673, 0.5503], ["Si", 0.3325, 0.9998, 0.5498], ["Si", 0.1675, 0.1679, 0.5499], ["Si", 0.334, 0.5004, 0.5503], ["Si", 0.4996, 0.8329, 0.5499], ["Si", 0.5006, 0.3334, 0.5501], ["Si", 0.6669, 0.6671, 0.5502], ["Si", 0.8339, 1.0, 0.5493], ["Si", 0.667, 0.1654, 0.5495], ["Si", 0.8329, 0.5, 0.5501], ["Si", 0.0, 0.8331, 0.5504], ["Si", 0.0012, 0.3347, 0.5497], ["C", 0.1667, 0.5, 0.5358], ["C", 0.3333, 0.8333, 0.5358], ["C", 0.1667, 1.0, 0.5358], ["C", 0.3333, 0.3333, 0.5358], ["C", 0.5, 0.6667, 0.5358], ["C", 0.5, 0.1667, 0.5358], ["C", 0.6667, 0.5, 0.5358], ["C", 0.8333, 0.8333, 0.5358], ["C", 0.6667, 1.0, 0.5358], ["C", 0.8333, 0.3333, 0.5358], ["C", 0.0, 0.6667, 0.5358], ["C", 0.0, 0.1667, 0.5358], ["Si", 0.1667, 0.5, 0.494], ["Si", 0.3333, 0.8333, 0.494], ["Si", 0.1667, 1.0, 0.494], ["Si", 0.3333, 0.3333, 0.494], ["Si", 0.5, 0.6667, 0.494], ["Si", 0.5, 0.1667, 0.494], ["Si", 0.6667, 0.5, 0.494], ["Si", 0.8333, 0.8333, 0.494], ["Si", 0.6667, 1.0, 0.494], ["Si", 0.8333, 0.3333, 0.494], ["Si", 0.0, 0.6667, 0.494], ["Si", 0.0, 0.1667, 0.494], ["C", 0.1667, 0.6667, 0.4801], ["C", 0.3333, 0.0, 0.4801], ["C", 0.1667, 0.1667, 0.4801], ["C", 0.3333, 0.5, 0.4801], ["C", 0.5, 0.8333, 0.4801], ["C", 0.5, 0.3333, 0.4801], ["C", 0.6667, 0.6667, 0.4801], ["C", 0.8333, 0.0, 0.4801], ["C", 0.6667, 0.1667, 0.4801], ["C", 0.8333, 0.5, 0.4801], ["C", 0.0, 0.8333, 0.4801], ["C", 0.0, 0.3333, 0.4801], ["Si", 0.1667, 0.6667, 0.4384], ["Si", 0.3333, 0.0, 0.4384], ["Si", 0.1667, 0.1667, 0.4384], ["Si", 0.3333, 0.5, 0.4384], ["Si", 0.5, 0.8333, 0.4384], ["Si", 0.5, 0.3333, 0.4384], ["Si", 0.6667, 0.6667, 0.4384], ["Si", 0.8333, 0.0, 0.4384], ["Si", 0.6667, 0.1667, 0.4384], ["Si", 0.8333, 0.5, 0.4384], ["Si", 0.0, 0.8333, 0.4384], ["Si", 0.0, 0.3333, 0.4384], ["C", 1.0, 0.5, 0.4246], ["C", 0.1667, 0.8333, 0.4246], ["C", 0.0, 0.0, 0.4246], ["C", 0.1667, 0.3333, 0.4246], ["C", 0.3333, 0.6667, 0.4246], ["C", 0.3333, 0.1667, 0.4246], ["C", 0.5, 0.5, 0.4246], ["C", 0.6667, 0.8333, 0.4246], ["C", 0.5, 1.0, 0.4246], ["C", 0.6667, 0.3333, 0.4246], ["C", 0.8333, 0.6667, 0.4246], ["C", 0.8333, 0.1667, 0.4246], ["Si", 1.0, 0.5, 0.3828], ["Si", 0.1667, 0.8333, 0.3828], ["Si", 0.0, 0.0, 0.3828], ["Si", 0.1667, 0.3333, 0.3828], ["Si", 0.3333, 0.6667, 0.3828], ["Si", 0.3333, 0.1667, 0.3828], ["Si", 0.5, 0.5, 0.3828], ["Si", 0.6667, 0.8333, 0.3828], ["Si", 0.5, 1.0, 0.3828], ["Si", 0.6667, 0.3333, 0.3828], ["Si", 0.8333, 0.6667, 0.3828], ["Si", 0.8333, 0.1667, 0.3828], ["C", 0.1667, 0.6667, 0.3689], ["C", 0.3333, 0.0, 0.3689], ["C", 0.1667, 0.1667, 0.3689], ["C", 0.3333, 0.5, 0.3689], ["C", 0.5, 0.8333, 0.3689], ["C", 0.5, 0.3333, 0.3689], ["C", 0.6667, 0.6667, 0.3689], ["C", 0.8333, 0.0, 0.3689], ["C", 0.6667, 0.1667, 0.3689], ["C", 0.8333, 0.5, 0.3689], ["C", 0.0, 0.8333, 0.3689], ["C", 0.0, 0.3333, 0.3689], ["H", 0.1667, 0.6667, 0.3452], ["H", 0.3333, 0.0, 0.3452], ["H", 0.1667, 0.1667, 0.3452], ["H", 0.3333, 0.5, 0.3452], ["H", 0.5, 0.8333, 0.3452], ["H", 0.5, 0.3333, 0.3452], ["H", 0.6667, 0.6667, 0.3452], ["H", 0.8333, 0.0, 0.3452], ["H", 0.6667, 0.1667, 0.3452], ["H", 0.8333, 0.5, 0.3452], ["H", 0.0, 0.8333, 0.3452], ["H", 0.0, 0.3333, 0.3452], ["Si", 0.9982, 0.4994, 0.0011], ["Si", 0.1667, 0.8319, 1.0], ["Si", 0.9969, 0.9995, 0.9996], ["Si", 0.165, 0.3348, 0.9993], ["Si", 0.3336, 0.6709, 0.9994], ["Si", 0.3294, 0.1709, 0.9978], ["Si", 0.4972, 0.4986, 0.0004], ["Si", 0.6663, 0.8374, 0.0], ["Si", 0.4992, 0.0014, 0.9993], ["Si", 0.6632, 0.3346, 0.0001], ["Si", 0.8325, 0.6656, 0.002], ["Si", 0.8308, 0.1671, 0.9992], ["C", 0.1661, 0.6672, 0.0145], ["C", 0.3321, 0.0022, 0.0121], ["C", 0.1636, 0.1666, 0.0135], ["C", 0.3327, 0.5028, 0.0135], ["C", 0.5003, 0.8366, 0.014], ["C", 0.4965, 0.3326, 0.0144], ["C", 0.6655, 0.6682, 0.0135], ["C", 0.8322, 0.0015, 0.0142], ["C", 0.6641, 0.1674, 0.0134], ["C", 0.8309, 0.4995, 0.0149], ["C", 0.0003, 0.8331, 0.0139], ["C", 0.9977, 0.3324, 0.0137], ["Si", 0.1668, 0.6668, 0.0557], ["Si", 0.3333, 0.0008, 0.0548], ["Si", 0.1663, 0.1668, 0.055], ["Si", 0.3331, 0.5004, 0.0552], ["Si", 0.5003, 0.8341, 0.0554], ["Si", 0.4989, 0.3327, 0.0555], ["Si", 0.6662, 0.6669, 0.0555], ["Si", 0.8334, 0.0007, 0.0554], ["Si", 0.666, 0.1665, 0.0552], ["Si", 0.8328, 0.4997, 0.056], ["Si", 0.0005, 0.8334, 0.0556], ["Si", 0.9997, 0.3327, 0.0553], ["C", 0.1667, 0.5, 0.0694], ["C", 0.3333, 0.8333, 0.0694], ["C", 0.1667, 1.0, 0.0694], ["C", 0.3333, 0.3333, 0.0694], ["C", 0.5, 0.6667, 0.0694], ["C", 0.5, 0.1667, 0.0694], ["C", 0.6667, 0.5, 0.0694], ["C", 0.8333, 0.8333, 0.0694], ["C", 0.6667, 1.0, 0.0694], ["C", 0.8333, 0.3333, 0.0694], ["C", 0.0, 0.6667, 0.0694], ["C", 0.0, 0.1667, 0.0694], ["Si", 0.1667, 0.5, 0.1112], ["Si", 0.3333, 0.8333, 0.1112], ["Si", 0.1667, 1.0, 0.1112], ["Si", 0.3333, 0.3333, 0.1112], ["Si", 0.5, 0.6667, 0.1112], ["Si", 0.5, 0.1667, 0.1112], ["Si", 0.6667, 0.5, 0.1112], ["Si", 0.8333, 0.8333, 0.1112], ["Si", 0.6667, 1.0, 0.1112], ["Si", 0.8333, 0.3333, 0.1112], ["Si", 0.0, 0.6667, 0.1112], ["Si", 0.0, 0.1667, 0.1112], ["C", 0.1667, 0.6667, 0.1251], ["C", 0.3333, 0.0, 0.1251], ["C", 0.1667, 0.1667, 0.1251], ["C", 0.3333, 0.5, 0.1251], ["C", 0.5, 0.8333, 0.1251], ["C", 0.5, 0.3333, 0.1251], ["C", 0.6667, 0.6667, 0.1251], ["C", 0.8333, 0.0, 0.1251], ["C", 0.6667, 0.1667, 0.1251], ["C", 0.8333, 0.5, 0.1251], ["C", 0.0, 0.8333, 0.1251], ["C", 0.0, 0.3333, 0.1251], ["Si", 0.1667, 0.6667, 0.1668], ["Si", 0.3333, 0.0, 0.1668], ["Si", 0.1667, 0.1667, 0.1668], ["Si", 0.3333, 0.5, 0.1668], ["Si", 0.5, 0.8333, 0.1668], ["Si", 0.5, 0.3333, 0.1668], ["Si", 0.6667, 0.6667, 0.1668], ["Si", 0.8333, 0.0, 0.1668], ["Si", 0.6667, 0.1667, 0.1668], ["Si", 0.8333, 0.5, 0.1668], ["Si", 0.0, 0.8333, 0.1668], ["Si", 0.0, 0.3333, 0.1668], ["C", 1.0, 0.5, 0.1806], ["C", 0.1667, 0.8333, 0.1806], ["C", 0.0, 0.0, 0.1806], ["C", 0.1667, 0.3333, 0.1806], ["C", 0.3333, 0.6667, 0.1806], ["C", 0.3333, 0.1667, 0.1806], ["C", 0.5, 0.5, 0.1806], ["C", 0.6667, 0.8333, 0.1806], ["C", 0.5, 1.0, 0.1806], ["C", 0.6667, 0.3333, 0.1806], ["C", 0.8333, 0.6667, 0.1806], ["C", 0.8333, 0.1667, 0.1806], ["Si", 1.0, 0.5, 0.2224], ["Si", 0.1667, 0.8333, 0.2224], ["Si", 0.0, 0.0, 0.2224], ["Si", 0.1667, 0.3333, 0.2224], ["Si", 0.3333, 0.6667, 0.2224], ["Si", 0.3333, 0.1667, 0.2224], ["Si", 0.5, 0.5, 0.2224], ["Si", 0.6667, 0.8333, 0.2224], ["Si", 0.5, 1.0, 0.2224], ["Si", 0.6667, 0.3333, 0.2224], ["Si", 0.8333, 0.6667, 0.2224], ["Si", 0.8333, 0.1667, 0.2224], ["C", 0.1667, 0.6667, 0.2364], ["C", 0.3333, 0.0, 0.2364], ["C", 0.1667, 0.1667, 0.2364], ["C", 0.3333, 0.5, 0.2364], ["C", 0.5, 0.8333, 0.2364], ["C", 0.5, 0.3333, 0.2364], ["C", 0.6667, 0.6667, 0.2364], ["C", 0.8333, 0.0, 0.2364], ["C", 0.6667, 0.1667, 0.2364], ["C", 0.8333, 0.5, 0.2364], ["C", 0.0, 0.8333, 0.2364], ["C", 0.0, 0.3333, 0.2364], ["H", 0.1667, 0.6667, 0.26], ["H", 0.3333, 0.0, 0.26], ["H", 0.1667, 0.1667, 0.26], ["H", 0.3333, 0.5, 0.26], ["H", 0.5, 0.8333, 0.26], ["H", 0.5, 0.3333, 0.26], ["H", 0.6667, 0.6667, 0.26], ["H", 0.8333, 0.0, 0.26], ["H", 0.6667, 0.1667, 0.26], ["H", 0.8333, 0.5, 0.26], ["H", 0.0, 0.8333, 0.26], ["H", 0.0, 0.3333, 0.26], ["O", 0.436, 0.3871, 0.8245], ["Sn", 0.5964, 0.3443, 0.8287], ["O", 0.9704, 0.1946, 0.8248], ["O", 0.6619, 0.3397, 0.9644], ["O", 0.0946, 0.5767, 0.8111], ["O", 0.6727, 0.8598, 0.6413], ["Sn", 0.4604, 0.7957, 0.7359], ["O", 0.9564, 0.9324, 0.8616], ["O", 0.6908, 0.0466, 0.8439], ["O", 0.6034, 0.2135, 0.7919], ["La", 0.5213, 0.5862, 0.8758], ["O", 0.8256, 0.6619, 0.643], ["O", 0.5157, 0.4998, 0.6422], ["Sn", 0.9049, 0.3317, 0.734], ["O", 0.9929, 0.8121, 0.9172], ["O", 0.1687, 0.3408, 0.9638], ["O", 0.5884, 0.6939, 0.8231], ["O", 0.1178, 0.0587, 0.7836], ["O", 0.2777, 0.5793, 0.862], ["Sn", 0.8383, 0.0044, 0.7357], ["Sn", 0.0554, 0.2125, 0.7855], ["O", 0.7251, 0.3633, 0.731], ["Sn", 0.7736, 0.1793, 0.8089], ["Sn", 0.1522, 0.6377, 0.7712], ["La", 0.8498, 0.8417, 0.8113], ["O", 0.6738, 0.2967, 0.6401], ["O", 0.4032, 0.8709, 0.8382], ["Sn", 0.0948, 0.8779, 0.8775], ["O", 0.5032, 0.8737, 0.9079], ["O", 0.1674, 0.8206, 0.9629], ["O", 0.1733, 0.164, 0.696], ["O", 0.8319, 0.641, 0.7062], ["O", 0.0131, 0.0221, 0.641], ["Sn", 0.6402, 0.4702, 0.9362], ["O", 0.4864, 0.8776, 0.6956], ["O", 0.5147, 0.4975, 0.7625], ["O", 0.9171, 0.3177, 0.7786], ["O", 0.3411, 0.6908, 0.9642], ["La", 0.9605, 0.8477, 0.678], ["O", 0.1466, 0.2691, 0.9032], ["O", 0.1601, 0.6468, 0.9169], ["O", 0.5421, 0.5099, 0.7064], ["O", 0.3246, 0.1811, 0.9621], ["Sn", 0.9951, 0.6453, 0.9393], ["La", 0.6716, 0.4414, 0.6754], ["O", 0.4692, 0.153, 0.8481], ["Sn", 0.3051, 0.3267, 0.9354], ["O", 0.674, 0.1537, 0.8996], ["Sn", 0.1727, 0.4752, 0.8996], ["Sn", 0.1607, 0.9838, 0.742], ["O", 0.3281, 0.6619, 0.6428], ["O", 0.6726, 0.8487, 0.9637], ["O", 0.2943, 0.93, 0.8956], ["O", 0.3643, 0.6859, 0.7743], ["Sn", 0.515, 0.0157, 0.8712], ["O", 0.4964, 0.4882, 0.9643], ["Sn", 0.0349, 0.1915, 0.6692], ["La", 0.9194, 0.133, 0.875], ["O", 0.8043, 0.977, 0.9134], ["Sn", 0.2065, 0.704, 0.8437], ["O", 0.2384, 0.4011, 0.7804], ["La", 0.339, 0.0233, 0.8032], ["La", 0.1422, 0.6019, 0.6792], ["O", 0.9927, 0.4994, 0.9657], ["Sn", 0.8315, 0.8387, 0.9376], ["Sn", 0.3372, 0.0221, 0.6687], ["O", 0.3401, 0.1699, 0.642], ["O", 0.8581, 0.0148, 0.6906], ["O", 0.1976, 0.9044, 0.7023], ["O", 0.0285, 0.6593, 0.8688], ["O", 0.731, 0.121, 0.7285], ["O", 0.1754, 0.349, 0.6427], ["O", 0.6841, 0.6609, 0.916], ["O", 0.1714, 0.8449, 0.6443], ["O", 0.4971, 0.9954, 0.9618], ["Sn", 0.4364, 0.544, 0.7977], ["O", 0.0244, 0.2121, 0.7408], ["O", 0.4705, 0.9664, 0.758], ["Sn", 0.8519, 0.4638, 0.8735], ["O", 0.1564, 0.8734, 0.8351], ["O", 0.5076, 0.1607, 0.6948], ["O", 0.655, 0.7965, 0.7351], ["O", 0.4759, 0.991, 0.6411], ["O", 0.7879, 0.3464, 0.8357], ["Sn", 0.703, 0.6192, 0.7403], ["O", 0.1726, 0.8338, 0.7683], ["O", 0.4757, 0.3602, 0.909], ["O", 0.8235, 0.0226, 0.7812], ["O", 0.8711, 0.176, 0.6396], ["O", 0.9709, 0.3768, 0.8851], ["O", 0.8227, 0.4944, 0.9161], ["O", 0.9535, 0.9015, 0.733], ["O", 0.3624, 0.5299, 0.9163], ["O", 0.986, 0.9837, 0.9641], ["O", 0.9962, 0.5092, 0.6416], ["La", 0.5181, 0.6781, 0.6731], ["O", 0.0547, 0.5457, 0.7347], ["Sn", 0.3325, 0.8266, 0.9344], ["Sn", 0.674, 0.0342, 0.9346], ["Sn", 0.5552, 0.1646, 0.7399], ["O", 0.332, 0.601, 0.7134], ["O", 0.809, 0.677, 0.778], ["O", 0.8321, 0.6623, 0.9646], ["O", 0.3616, 0.159, 0.7494], ["La", 0.6815, 0.0853, 0.6722], ["La", 0.3109, 0.3671, 0.728], ["O", 0.6954, 0.5054, 0.8594], ["O", 0.8205, 0.1643, 0.9635], ["O", 0.9819, 0.3361, 0.6922]]}, "structure_after_r2scan": {"lattice_angstrom": [[9.228, 5.328, 0.0], [-9.228, 5.328, 0.0], [0.0, 0.0, 45.278]], "sites_fractional": [["Si", 0.9977, 0.5008, 0.6058], ["Si", 0.1673, 0.8342, 0.6063], ["Si", 0.0032, 0.0042, 0.6044], ["Si", 0.1699, 0.3381, 0.6058], ["Si", 0.3329, 0.6653, 0.606], ["Si", 0.3351, 0.1679, 0.6054], ["Si", 0.5042, 0.4981, 0.6056], ["Si", 0.6692, 0.8386, 0.6051], ["Si", 0.4952, 0.9964, 0.6042], ["Si", 0.6683, 0.3241, 0.6044], ["Si", 0.8306, 0.6649, 0.6063], ["Si", 0.8426, 0.1686, 0.6036], ["C", 0.167, 0.6678, 0.5924], ["C", 0.3312, 0.9997, 0.5913], ["C", 0.1698, 0.1706, 0.5916], ["C", 0.3371, 0.501, 0.5921], ["C", 0.4985, 0.832, 0.5915], ["C", 0.5028, 0.3314, 0.5915], ["C", 0.6675, 0.6689, 0.5919], ["C", 0.8366, 0.0004, 0.5904], ["C", 0.6682, 0.1594, 0.5908], ["C", 0.8313, 0.4986, 0.5917], ["C", 0.0002, 0.833, 0.5928], ["C", 0.0041, 0.3381, 0.591], ["Si", 0.1668, 0.667, 0.5502], ["Si", 0.3325, 0.9996, 0.5496], ["Si", 0.1674, 0.1678, 0.5498], ["Si", 0.3339, 0.5001, 0.5501], ["Si", 0.4995, 0.8327, 0.5498], ["Si", 0.5003, 0.3331, 0.5498], ["Si", 0.6668, 0.6671, 0.55], ["Si", 0.8336, 0.9997, 0.5492], ["Si", 0.6669, 0.1649, 0.5493], ["Si", 0.8328, 0.4999, 0.5499], ["Si", 0.9999, 0.8329, 0.5502], ["Si", 0.001, 0.3346, 0.5496], ["C", 0.1667, 0.5, 0.5358], ["C", 0.3333, 0.8333, 0.5358], ["C", 0.1667, 1.0, 0.5358], ["C", 0.3333, 0.3333, 0.5358], ["C", 0.5, 0.6667, 0.5358], ["C", 0.5, 0.1667, 0.5358], ["C", 0.6667, 0.5, 0.5358], ["C", 0.8333, 0.8333, 0.5358], ["C", 0.6667, 1.0, 0.5358], ["C", 0.8333, 0.3333, 0.5358], ["C", 0.0, 0.6667, 0.5358], ["C", 0.0, 0.1667, 0.5358], ["Si", 0.1667, 0.5, 0.494], ["Si", 0.3333, 0.8333, 0.494], ["Si", 0.1667, 1.0, 0.494], ["Si", 0.3333, 0.3333, 0.494], ["Si", 0.5, 0.6667, 0.494], ["Si", 0.5, 0.1667, 0.494], ["Si", 0.6667, 0.5, 0.494], ["Si", 0.8333, 0.8333, 0.494], ["Si", 0.6667, 1.0, 0.494], ["Si", 0.8333, 0.3333, 0.494], ["Si", 0.0, 0.6667, 0.494], ["Si", 0.0, 0.1667, 0.494], ["C", 0.1667, 0.6667, 0.4801], ["C", 0.3333, 0.0, 0.4801], ["C", 0.1667, 0.1667, 0.4801], ["C", 0.3333, 0.5, 0.4801], ["C", 0.5, 0.8333, 0.4801], ["C", 0.5, 0.3333, 0.4801], ["C", 0.6667, 0.6667, 0.4801], ["C", 0.8333, 0.0, 0.4801], ["C", 0.6667, 0.1667, 0.4801], ["C", 0.8333, 0.5, 0.4801], ["C", 0.0, 0.8333, 0.4801], ["C", 0.0, 0.3333, 0.4801], ["Si", 0.1667, 0.6667, 0.4384], ["Si", 0.3333, 0.0, 0.4384], ["Si", 0.1667, 0.1667, 0.4384], ["Si", 0.3333, 0.5, 0.4384], ["Si", 0.5, 0.8333, 0.4384], ["Si", 0.5, 0.3333, 0.4384], ["Si", 0.6667, 0.6667, 0.4384], ["Si", 0.8333, 0.0, 0.4384], ["Si", 0.6667, 0.1667, 0.4384], ["Si", 0.8333, 0.5, 0.4384], ["Si", 0.0, 0.8333, 0.4384], ["Si", 0.0, 0.3333, 0.4384], ["C", 1.0, 0.5, 0.4246], ["C", 0.1667, 0.8333, 0.4246], ["C", 0.0, 0.0, 0.4246], ["C", 0.1667, 0.3333, 0.4246], ["C", 0.3333, 0.6667, 0.4246], ["C", 0.3333, 0.1667, 0.4246], ["C", 0.5, 0.5, 0.4246], ["C", 0.6667, 0.8333, 0.4246], ["C", 0.5, 1.0, 0.4246], ["C", 0.6667, 0.3333, 0.4246], ["C", 0.8333, 0.6667, 0.4246], ["C", 0.8333, 0.1667, 0.4246], ["Si", 1.0, 0.5, 0.3828], ["Si", 0.1667, 0.8333, 0.3828], ["Si", 0.0, 0.0, 0.3828], ["Si", 0.1667, 0.3333, 0.3828], ["Si", 0.3333, 0.6667, 0.3828], ["Si", 0.3333, 0.1667, 0.3828], ["Si", 0.5, 0.5, 0.3828], ["Si", 0.6667, 0.8333, 0.3828], ["Si", 0.5, 1.0, 0.3828], ["Si", 0.6667, 0.3333, 0.3828], ["Si", 0.8333, 0.6667, 0.3828], ["Si", 0.8333, 0.1667, 0.3828], ["C", 0.1667, 0.6667, 0.3689], ["C", 0.3333, 0.0, 0.3689], ["C", 0.1667, 0.1667, 0.3689], ["C", 0.3333, 0.5, 0.3689], ["C", 0.5, 0.8333, 0.3689], ["C", 0.5, 0.3333, 0.3689], ["C", 0.6667, 0.6667, 0.3689], ["C", 0.8333, 0.0, 0.3689], ["C", 0.6667, 0.1667, 0.3689], ["C", 0.8333, 0.5, 0.3689], ["C", 0.0, 0.8333, 0.3689], ["C", 0.0, 0.3333, 0.3689], ["H", 0.1667, 0.6667, 0.3452], ["H", 0.3333, 0.0, 0.3452], ["H", 0.1667, 0.1667, 0.3452], ["H", 0.3333, 0.5, 0.3452], ["H", 0.5, 0.8333, 0.3452], ["H", 0.5, 0.3333, 0.3452], ["H", 0.6667, 0.6667, 0.3452], ["H", 0.8333, 0.0, 0.3452], ["H", 0.6667, 0.1667, 0.3452], ["H", 0.8333, 0.5, 0.3452], ["H", 0.0, 0.8333, 0.3452], ["H", 0.0, 0.3333, 0.3452], ["Si", 0.9983, 0.4979, 0.0012], ["Si", 0.1663, 0.831, 0.0003], ["Si", 0.9969, 0.9984, 0.9994], ["Si", 0.1644, 0.3337, 0.9993], ["Si", 0.3332, 0.6693, 0.9995], ["Si", 0.3295, 0.1684, 0.9984], ["Si", 0.4971, 0.4972, 0.0008], ["Si", 0.6659, 0.8363, 0.0001], ["Si", 0.499, 0.0002, 0.9996], ["Si", 0.6632, 0.3326, 0.0003], ["Si", 0.832, 0.6643, 0.0024], ["Si", 0.8311, 0.1662, 0.9992], ["C", 0.1659, 0.666, 0.0144], ["C", 0.332, 0.0007, 0.0122], ["C", 0.1635, 0.1656, 0.0133], ["C", 0.3323, 0.5013, 0.0133], ["C", 0.4999, 0.8352, 0.0138], ["C", 0.4968, 0.3313, 0.0144], ["C", 0.6652, 0.6673, 0.0133], ["C", 0.8324, 0.0005, 0.014], ["C", 0.6644, 0.166, 0.0133], ["C", 0.831, 0.4983, 0.0147], ["C", 0.9999, 0.8323, 0.0137], ["C", 0.9977, 0.3314, 0.0136], ["Si", 0.1667, 0.6665, 0.0557], ["Si", 0.3333, 0.0004, 0.055], ["Si", 0.166, 0.1665, 0.0551], ["Si", 0.3329, 0.5002, 0.0553], ["Si", 0.5002, 0.8339, 0.0555], ["Si", 0.4989, 0.3324, 0.0556], ["Si", 0.6662, 0.6668, 0.0556], ["Si", 0.8334, 0.0006, 0.0554], ["Si", 0.666, 0.1661, 0.0553], ["Si", 0.8328, 0.4995, 0.056], ["Si", 0.0004, 0.8332, 0.0557], ["Si", 0.9996, 0.3324, 0.0554], ["C", 0.1667, 0.5, 0.0694], ["C", 0.3333, 0.8333, 0.0694], ["C", 0.1667, 1.0, 0.0694], ["C", 0.3333, 0.3333, 0.0694], ["C", 0.5, 0.6667, 0.0694], ["C", 0.5, 0.1667, 0.0694], ["C", 0.6667, 0.5, 0.0694], ["C", 0.8333, 0.8333, 0.0694], ["C", 0.6667, 1.0, 0.0694], ["C", 0.8333, 0.3333, 0.0694], ["C", 0.0, 0.6667, 0.0694], ["C", 0.0, 0.1667, 0.0694], ["Si", 0.1667, 0.5, 0.1112], ["Si", 0.3333, 0.8333, 0.1112], ["Si", 0.1667, 1.0, 0.1112], ["Si", 0.3333, 0.3333, 0.1112], ["Si", 0.5, 0.6667, 0.1112], ["Si", 0.5, 0.1667, 0.1112], ["Si", 0.6667, 0.5, 0.1112], ["Si", 0.8333, 0.8333, 0.1112], ["Si", 0.6667, 1.0, 0.1112], ["Si", 0.8333, 0.3333, 0.1112], ["Si", 0.0, 0.6667, 0.1112], ["Si", 0.0, 0.1667, 0.1112], ["C", 0.1667, 0.6667, 0.1251], ["C", 0.3333, 0.0, 0.1251], ["C", 0.1667, 0.1667, 0.1251], ["C", 0.3333, 0.5, 0.1251], ["C", 0.5, 0.8333, 0.1251], ["C", 0.5, 0.3333, 0.1251], ["C", 0.6667, 0.6667, 0.1251], ["C", 0.8333, 0.0, 0.1251], ["C", 0.6667, 0.1667, 0.1251], ["C", 0.8333, 0.5, 0.1251], ["C", 0.0, 0.8333, 0.1251], ["C", 0.0, 0.3333, 0.1251], ["Si", 0.1667, 0.6667, 0.1668], ["Si", 0.3333, 0.0, 0.1668], ["Si", 0.1667, 0.1667, 0.1668], ["Si", 0.3333, 0.5, 0.1668], ["Si", 0.5, 0.8333, 0.1668], ["Si", 0.5, 0.3333, 0.1668], ["Si", 0.6667, 0.6667, 0.1668], ["Si", 0.8333, 0.0, 0.1668], ["Si", 0.6667, 0.1667, 0.1668], ["Si", 0.8333, 0.5, 0.1668], ["Si", 0.0, 0.8333, 0.1668], ["Si", 0.0, 0.3333, 0.1668], ["C", 1.0, 0.5, 0.1806], ["C", 0.1667, 0.8333, 0.1806], ["C", 0.0, 0.0, 0.1806], ["C", 0.1667, 0.3333, 0.1806], ["C", 0.3333, 0.6667, 0.1806], ["C", 0.3333, 0.1667, 0.1806], ["C", 0.5, 0.5, 0.1806], ["C", 0.6667, 0.8333, 0.1806], ["C", 0.5, 1.0, 0.1806], ["C", 0.6667, 0.3333, 0.1806], ["C", 0.8333, 0.6667, 0.1806], ["C", 0.8333, 0.1667, 0.1806], ["Si", 1.0, 0.5, 0.2224], ["Si", 0.1667, 0.8333, 0.2224], ["Si", 0.0, 0.0, 0.2224], ["Si", 0.1667, 0.3333, 0.2224], ["Si", 0.3333, 0.6667, 0.2224], ["Si", 0.3333, 0.1667, 0.2224], ["Si", 0.5, 0.5, 0.2224], ["Si", 0.6667, 0.8333, 0.2224], ["Si", 0.5, 1.0, 0.2224], ["Si", 0.6667, 0.3333, 0.2224], ["Si", 0.8333, 0.6667, 0.2224], ["Si", 0.8333, 0.1667, 0.2224], ["C", 0.1667, 0.6667, 0.2364], ["C", 0.3333, 0.0, 0.2364], ["C", 0.1667, 0.1667, 0.2364], ["C", 0.3333, 0.5, 0.2364], ["C", 0.5, 0.8333, 0.2364], ["C", 0.5, 0.3333, 0.2364], ["C", 0.6667, 0.6667, 0.2364], ["C", 0.8333, 0.0, 0.2364], ["C", 0.6667, 0.1667, 0.2364], ["C", 0.8333, 0.5, 0.2364], ["C", 0.0, 0.8333, 0.2364], ["C", 0.0, 0.3333, 0.2364], ["H", 0.1667, 0.6667, 0.26], ["H", 0.3333, 0.0, 0.26], ["H", 0.1667, 0.1667, 0.26], ["H", 0.3333, 0.5, 0.26], ["H", 0.5, 0.8333, 0.26], ["H", 0.5, 0.3333, 0.26], ["H", 0.6667, 0.6667, 0.26], ["H", 0.8333, 0.0, 0.26], ["H", 0.6667, 0.1667, 0.26], ["H", 0.8333, 0.5, 0.26], ["H", 0.0, 0.8333, 0.26], ["H", 0.0, 0.3333, 0.26], ["O", 0.4323, 0.3516, 0.8197], ["Sn", 0.6006, 0.3299, 0.8289], ["O", 0.9769, 0.1872, 0.8249], ["O", 0.6618, 0.3347, 0.9645], ["O", 0.1089, 0.5669, 0.8124], ["O", 0.6698, 0.856, 0.6411], ["Sn", 0.4638, 0.7835, 0.7359], ["O", 0.9614, 0.9231, 0.8603], ["O", 0.6991, 0.0391, 0.8445], ["O", 0.6077, 0.1998, 0.7927], ["La", 0.5165, 0.5746, 0.878], ["O", 0.8246, 0.662, 0.6427], ["O", 0.5165, 0.4958, 0.6416], ["Sn", 0.905, 0.3228, 0.7344], ["O", 0.9897, 0.806, 0.9168], ["O", 0.1672, 0.3381, 0.9635], ["O", 0.5787, 0.6653, 0.824], ["O", 0.1207, 0.0445, 0.7837], ["O", 0.2708, 0.5616, 0.8648], ["Sn", 0.8413, 0.9954, 0.7352], ["Sn", 0.0566, 0.1965, 0.7852], ["O", 0.7241, 0.3537, 0.732], ["Sn", 0.7811, 0.1738, 0.81], ["Sn", 0.1583, 0.6217, 0.7722], ["La", 0.8373, 0.8253, 0.8117], ["O", 0.6709, 0.2928, 0.6395], ["O", 0.4109, 0.8547, 0.8403], ["Sn", 0.0942, 0.8649, 0.8778], ["O", 0.5038, 0.8692, 0.9087], ["O", 0.1668, 0.8201, 0.9628], ["O", 0.176, 0.1668, 0.6939], ["O", 0.8366, 0.6358, 0.7059], ["O", 0.0111, 0.0189, 0.6407], ["Sn", 0.6426, 0.4684, 0.9374], ["O", 0.4919, 0.8683, 0.696], ["O", 0.5176, 0.4859, 0.7615], ["O", 0.9198, 0.3079, 0.779], ["O", 0.3391, 0.6869, 0.964], ["La", 0.9651, 0.8458, 0.6771], ["O", 0.1533, 0.2635, 0.9039], ["O", 0.1596, 0.6451, 0.9168], ["O", 0.5443, 0.5024, 0.7059], ["O", 0.3247, 0.1744, 0.9623], ["Sn", 0.996, 0.6441, 0.9402], ["La", 0.6765, 0.44, 0.6738], ["O", 0.4742, 0.1406, 0.8487], ["Sn", 0.3085, 0.3218, 0.9372], ["O", 0.6754, 0.1499, 0.8997], ["Sn", 0.1691, 0.4672, 0.9035], ["Sn", 0.1625, 0.9639, 0.7428], ["O", 0.3291, 0.6602, 0.6426], ["O", 0.6723, 0.8471, 0.9634], ["O", 0.2932, 0.9236, 0.8965], ["O", 0.3704, 0.6719, 0.7741], ["Sn", 0.5202, 0.0055, 0.8719], ["O", 0.4967, 0.4852, 0.9645], ["Sn", 0.0334, 0.1884, 0.6682], ["La", 0.934, 0.127, 0.8756], ["O", 0.8032, 0.9715, 0.9128], ["Sn", 0.2108, 0.6923, 0.8459], ["O", 0.2373, 0.3869, 0.7799], ["La", 0.3412, 0.0167, 0.8037], ["La", 0.1434, 0.5953, 0.6784], ["O", 0.9941, 0.4963, 0.9655], ["Sn", 0.8308, 0.8354, 0.9382], ["Sn", 0.3374, 0.0195, 0.6677], ["O", 0.3385, 0.1669, 0.6418], ["O", 0.8599, 0.0087, 0.6904], ["O", 0.2016, 0.8995, 0.7019], ["O", 0.0217, 0.6461, 0.8677], ["O", 0.7332, 0.1128, 0.7287], ["O", 0.1722, 0.3485, 0.6423], ["O", 0.6844, 0.6574, 0.9162], ["O", 0.1709, 0.8432, 0.6441], ["O", 0.4971, 0.9945, 0.9617], ["Sn", 0.4347, 0.5193, 0.7971], ["O", 0.0253, 0.2023, 0.7409], ["O", 0.4714, 0.9542, 0.7572], ["Sn", 0.8483, 0.4494, 0.8751], ["O", 0.1686, 0.8648, 0.8366], ["O", 0.5075, 0.1531, 0.6945], ["O", 0.6597, 0.7869, 0.7349], ["O", 0.4758, 0.9884, 0.6409], ["O", 0.7962, 0.3414, 0.8359], ["Sn", 0.7047, 0.6067, 0.7395], ["O", 0.1771, 0.818, 0.7688], ["O", 0.4776, 0.3569, 0.91], ["O", 0.8275, 0.0111, 0.781], ["O", 0.8678, 0.1728, 0.6395], ["O", 0.9708, 0.3663, 0.887], ["O", 0.8238, 0.4926, 0.9167], ["O", 0.9612, 0.8976, 0.7321], ["O", 0.3617, 0.524, 0.9184], ["O", 0.9868, 0.9821, 0.9637], ["O", 0.9928, 0.5085, 0.6417], ["La", 0.5187, 0.6717, 0.672], ["O", 0.0564, 0.5354, 0.7358], ["Sn", 0.3328, 0.8257, 0.9353], ["Sn", 0.6759, 0.0311, 0.9353], ["Sn", 0.5547, 0.1516, 0.7391], ["O", 0.3315, 0.5908, 0.713], ["O", 0.8087, 0.6704, 0.7775], ["O", 0.8309, 0.6596, 0.9645], ["O", 0.361, 0.1433, 0.7492], ["La", 0.6801, 0.0765, 0.6718], ["La", 0.3106, 0.3553, 0.7264], ["O", 0.6889, 0.4866, 0.8601], ["O", 0.8234, 0.1637, 0.9632], ["O", 0.9799, 0.3301, 0.6923]]}, "definitions": "The barrier for holes is the channel's valence edge less the insulator's, and that for electrons is the insulator's conduction edge less the channel's. By our own rule, the glass's valence edge passes over one filled level for every 20 anions, which in oxides usually puts it 0.2 to 0.7 eV under the highest, and with nitrogen can put it further. Its conduction edge passes over up to as many empty levels that are spread over fewer than ten atoms.", "run_times": ["r²SCAN and HSE06 on the channel's crystal (8 atoms): 8 s on 16 vCPUs (Intel Xeon).", "melt, quench and vibrations of the glass with PET-MAD, 6 runs (114 atoms): 973 to 2,774 s each on 4 vCPUs (AMD EPYC, Intel Xeon).", "r²SCAN relaxation of the glass in the DFT code, 6 runs (114 atoms): 178 to 932 s each on 16 vCPUs (AMD EPYC, Intel Xeon).", "levels of the glass in the DFT code, once with HSE06 and twice with dielectric-dependent PBE0, 6 runs (114 atoms): 423 to 770 s each on 16 vCPUs (AMD EPYC, Intel Xeon).", "melt and quench of the insulator on the channel with PET-MAD, 10 runs (277 atoms): 722 to 1,480 s each on 16 vCPUs (AMD EPYC, Intel Xeon).", "r²SCAN relaxation of the stack in the DFT code, 10 runs (373 atoms): 192 to 1,223 s each on 16 vCPUs (AMD EPYC, Intel Xeon)."]}